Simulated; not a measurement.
{"material": "amorphous Hf₆₅Ta₃₅ oxide", "family": "optical oxide films and glasses", "design": {"base": "Hf", "second": "Ta", "second_percent": 35, "third": null, "third_percent": 0, "fourth": null, "fourth_percent": 0}, "nominal_atomic_percent": {"Hf": 20.47, "O": 68.5, "Ta": 11.02}, "method": "One cell of this glass, which learned potentials quenched from the melt and DFT then relaxed. One cell's values scatter about the glass's. Springs kept the hot anions from pairing. So fast a quench leaves more disorder than a real glass has, and the composition may really crystallise or unmix. VASP then calculated the cells in r²SCAN+rVV10 at one k-point, without spin. A cell counts as relaxed if no force is over 0.15 eV/Å. A learned potential proposes how the ions follow a strain or a field, and directions in which it slides are pinned. That can leave one cell's modulus a fifth too high. The moduli are Voigt's averages, an upper bound. Neighbours are counted within 1.32 times the cation's usual distance to its three nearest anions, and their means are over the cations. The mean bond length averages each kind of bond's median. The formation energy is from the elements' crystals and molecules, whose runs had their own cutoff and k-meshes, with no correction. The electrons' responses are plain r²SCAN's. The spectrum is of independent electrons on a finer mesh, with the empty bands raised by HSE06's shift. Tauc's line is fitted where α is 30,000 to 200,000 per cm, and no gap is given where it ends well below the cells' lowest transitions. The index is at 633 nm, from ε∞ in a finite field, with that spectrum's dispersion.", "check_against_measurements": {"summary": "Against measurements on dense films and bulk glasses of oxides and oxynitrides, this method's mean error, and its root-mean-square error in a change, were: density 1% low and 5% (45 cases); Young's modulus 18% low and 21% (29 cases); index 1% high and 3% (34 cases); dielectric constant κ 3% low and 37% (76 cases); Tauc gap 13% low and 23% (31 cases, and 1 with no value). Over amorphous materials of all sorts, they were 1% high and 2% for 50 bond lengths, and 1% high and 13% for 53 coordination numbers. No formation energy or thermal conductivity was compared.", "properties": {"density": {"bar": "met", "least_change_taken_as_resolved": "12%"}, "Young's modulus": {"bar": "missed, with an error in a change of 21% (23% among films), against a bar of 11% and 64% for predicting no change", "least_change_taken_as_resolved": "26%"}, "refractive index": {"bar": "missed, with an error in a change of 4.1% among films, against a bar of 3.5% and 19% for predicting no change", "least_change_taken_as_resolved": "7%"}, "dielectric constant κ": {"bar": "missed, with an error in a change of 37% (45% among films), against a bar of 15% and 90% for predicting no change", "least_change_taken_as_resolved": "57%"}, "Tauc gap": {"bar": "missed, with an error in a change of 23%, against a bar of 9% and 39% for predicting no change", "least_change_taken_as_resolved": "26%"}, "mean bond length": {"bar": "missed, with an error in a change of 2.7% among films, against a bar of 2% and 22% for predicting no change", "least_change_taken_as_resolved": "4%"}, "mean coordination number": {"bar": "missed, with an error in a change of 13% (15% among films), against a bar of 10% and 69% for predicting no change", "least_change_taken_as_resolved": "17%"}}}, "atoms_in_the_cell": {"Hf": 21, "O": 67, "Ta": 10}, "density_g_per_cm3": 9.319, "youngs_modulus_gpa": 129.387, "mean_coordination": 6.258, "mean_bond_length_angstrom": 2.064, "formation_energy_ev_per_atom": -3.491, "bulk_modulus_gpa": 118.415, "shear_modulus_gpa": 49.089, "failures": [], "structure_from_the_learned_potential": {"cubic_cell_side_angstrom": 10.665, "positions_angstrom": {"Hf": [[3.49, 5.418, 7.413], [9.76, 0.783, 0.556], [6.618, 0.071, 6.577], [5.23, 6.385, 1.564], [8.341, 4.156, 4.619], [7.836, 3.896, 1.078], [1.687, 8.655, 7.254], [3.692, 9.895, 5.129], [0.416, 1.197, 8.041], [6.36, 0.317, 10.194], [0.516, 1.629, 4.719], [8.796, 9.535, 8.731], [2.384, 6.217, 4.358], [8.309, 2.976, 8.324], [7.003, 6.363, 9.405], [0.22, 4.65, 7.198], [7.042, 1.066, 3.141], [10.247, 6.573, 10.231], [2.962, 0.744, 9.981], [3.268, 2.154, 6.53], [0.25, 3.896, 2.264]], "O": [[9.351, 5.921, 4.605], [6.022, 0.342, 1.524], [1.159, 2.635, 6.392], [5.012, 8.23, 2.367], [4.593, 3.133, 3.254], [8.696, 0.668, 2.285], [2.186, 10.428, 6.421], [10.219, 6.067, 8.268], [2.787, 8.1, 5.481], [2.69, 9.625, 8.975], [2.651, 9.007, 1.073], [9.836, 2.934, 4.075], [8.943, 4.02, 6.573], [1.418, 7.471, 9.927], [9.215, 1.032, 8.99], [4.28, 5.187, 9.299], [8.216, 10.227, 10.612], [8.553, 7.718, 9.569], [9.56, 2.815, 0.899], [4.687, 0.725, 6.284], [7.708, 0.206, 4.834], [1.015, 2.006, 2.639], [4.585, 9.835, 10.593], [0.968, 1.087, 10.17], [7.175, 6.607, 1.997], [0.368, 10.381, 4.031], [0.112, 9.71, 8.303], [5.467, 8.901, 5.831], [7.219, 1.763, 7.326], [4.833, 6.104, 5.94], [4.191, 5.756, 3.314], [10.349, 3.114, 8.459], [5.898, 4.605, 0.522], [7.832, 8.054, 4.58], [9.812, 8.551, 3.415], [5.431, 7.314, 10.336], [0.654, 4.955, 0.373], [9.873, 7.099, 1.484], [10.101, 0.608, 6.14], [6.735, 5.712, 4.461], [3.28, 6.314, 0.641], [0.017, 8.442, 6.026], [3.484, 3.085, 10.35], [2.457, 1.608, 8.258], [7.068, 2.448, 10.198], [3.282, 7.36, 8.16], [6.463, 3.347, 5.267], [4.906, 1.465, 9.346], [3.505, 4.066, 5.558], [6.76, 4.425, 8.57], [6.679, 9.956, 8.501], [0.16, 9.85, 1.161], [1.909, 4.653, 8.622], [7.006, 6.918, 7.437], [8.28, 9.38, 6.762], [2.388, 3.86, 1.689], [8.488, 5.265, 10.342], [3.383, 1.05, 1.401], [2.687, 1.646, 4.508], [7.266, 3.056, 2.86], [9.051, 4.86, 2.465], [1.742, 5.837, 6.33], [1.215, 4.741, 3.795], [2.755, 9.853, 3.292], [5.031, 0.047, 3.673], [4.437, 3.414, 7.668], [1.519, 7.355, 3.034]], "Ta": [[5.258, 3.424, 9.451], [0.996, 9.116, 2.62], [2.524, 4.738, 10.474], [5.136, 4.449, 4.61], [9.47, 9.507, 5.158], [3.246, 8.081, 10.067], [6.47, 7.29, 5.733], [4.35, 9.893, 1.997], [8.791, 6.869, 3.022], [2.979, 2.339, 2.678]]}}, "structure_relaxed_by_dft": {"cubic_cell_side_angstrom": 10.571, "positions_angstrom": {"Hf": [[3.472, 5.399, 7.335], [9.676, 0.778, 0.582], [6.531, 0.103, 6.566], [5.154, 6.324, 1.582], [8.285, 4.114, 4.602], [7.727, 3.973, 1.114], [1.643, 8.535, 7.193], [3.62, 9.836, 5.089], [0.406, 1.187, 7.97], [6.335, 0.351, 10.105], [0.512, 1.595, 4.664], [8.701, 9.425, 8.655], [2.349, 6.117, 4.322], [8.257, 3.006, 8.346], [6.93, 6.299, 9.34], [0.22, 4.621, 7.089], [6.956, 1.09, 3.148], [10.175, 6.5, 10.1], [2.924, 0.718, 9.892], [3.22, 2.171, 6.475], [0.241, 3.827, 2.212]], "O": [[9.32, 5.901, 4.611], [5.98, 0.364, 1.515], [1.13, 2.631, 6.331], [5.094, 8.164, 2.385], [4.586, 3.096, 3.227], [8.618, 0.653, 2.32], [2.109, 10.344, 6.373], [10.115, 6.069, 8.126], [2.756, 8.031, 5.388], [2.644, 9.522, 8.901], [2.664, 8.91, 1.046], [9.721, 2.863, 4.027], [8.852, 3.968, 6.542], [1.482, 7.265, 9.789], [9.119, 1.017, 8.937], [4.223, 5.193, 9.219], [8.147, 10.113, 10.55], [8.467, 7.636, 9.543], [9.42, 2.804, 0.924], [4.621, 0.743, 6.252], [7.621, 0.243, 4.838], [1.003, 1.937, 2.571], [4.571, 9.747, 10.485], [0.949, 1.092, 10.101], [7.158, 6.323, 1.825], [0.368, 10.267, 3.971], [0.102, 9.596, 8.251], [5.399, 8.846, 5.785], [7.113, 1.763, 7.402], [4.849, 6.074, 5.879], [4.156, 5.711, 3.291], [10.286, 3.109, 8.414], [5.789, 4.569, 0.49], [7.731, 8.029, 4.44], [9.75, 8.443, 3.365], [5.339, 7.292, 10.239], [0.6, 4.86, 0.34], [9.79, 7.012, 1.449], [9.992, 0.597, 6.089], [6.722, 5.682, 4.387], [3.261, 6.271, 0.687], [10.556, 8.358, 5.965], [3.42, 3.084, 10.242], [2.428, 1.601, 8.191], [6.989, 2.471, 10.163], [3.34, 7.347, 8.034], [6.42, 3.299, 5.282], [4.846, 1.452, 9.262], [3.449, 4.099, 5.482], [6.66, 4.418, 8.465], [6.597, 9.827, 8.446], [0.164, 9.714, 1.105], [1.892, 4.613, 8.491], [6.958, 6.88, 7.409], [8.155, 9.243, 6.686], [2.369, 3.869, 1.678], [8.455, 5.115, 10.132], [3.387, 1.052, 1.373], [2.666, 1.62, 4.469], [7.186, 3.083, 2.876], [9.019, 4.816, 2.506], [1.713, 5.878, 6.295], [1.212, 4.583, 3.823], [2.736, 9.763, 3.24], [4.985, 0.083, 3.659], [4.386, 3.419, 7.582], [1.524, 7.216, 2.945]], "Ta": [[5.202, 3.393, 9.369], [1.007, 8.986, 2.56], [2.475, 4.744, 10.361], [5.132, 4.415, 4.573], [9.359, 9.43, 5.081], [3.331, 7.993, 9.943], [6.436, 7.276, 5.702], [4.341, 9.799, 1.974], [8.713, 6.788, 3.005], [2.956, 2.332, 2.642]]}}, "run_times": ["melt and quench on the learned potential PET-MAD-S 1.6 (with VASP's single points, to correct its pressure), 4 runs (98 to 102 atoms): 7,473 to 9,599 s each on 4 vCPUs (AMD EPYC).", "r²SCAN+rVV10 relaxation in VASP, 6 runs (98 to 102 atoms): 290 to 548 s each on 16 vCPUs (AMD EPYC, Intel Xeon).", "r²SCAN response to a field in VASP, 4 runs (98 to 102 atoms): 936 to 1,709 s each on 16 vCPUs (AMD EPYC, Intel Xeon).", "r²SCAN+rVV10 force constants in VASP, 4 runs (98 to 102 atoms): 491 to 828 s each on 16 vCPUs (AMD EPYC, Intel Xeon).", "r²SCAN+rVV10 elastic constants in VASP, 6 runs (98 to 102 atoms): 798 to 1,495 s each on 16 vCPUs (AMD EPYC).", "HSE06 levels in VASP, 4 runs (98 to 102 atoms): 180 to 216 s each on 16 vCPUs (AMD EPYC, Intel Xeon).", "r²SCAN optical spectrum in VASP, 4 runs (98 to 102 atoms): 458 to 877 s each on 16 vCPUs (AMD EPYC, Intel Xeon).", "melt and quench on the learned potential PET-MAD-S 1.6, 2 runs (102 atoms): 5,418 to 5,987 s each on 4 vCPUs (Intel Xeon)."]}